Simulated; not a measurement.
{"formula": "Fe2O3", "space_group": "R-3c", "property": "the elastic constants, and the bulk, shear and Young's moduli", "method": {"name": "small strains, starting from the crystal as relaxed in revPBE+D3", "program": "our DFT code", "run_in": "revPBE+D3", "as_run": ["Our DFT code strained the relaxed crystal, in revPBE+D3."], "in_general": "The cell is strained slightly along each independent direction, its atoms are relaxed, and the elastic constants are read from the stresses, in the ground state's own method and magnetic order. The moduli are Hill's means for a dense polycrystal at 0 K. They say how a perfect crystal gives at first, and nothing of when it yields or breaks. Our DFT code, VASP or ABINIT gives the forces and stresses, and our own scripts fit the constants to them. Outside our DFT code they also relax the atoms, and they correct VASP's stress for its cutoff."}, "notes": ["Our DFT code strained the relaxed crystal, in revPBE+D3."], "values": {"bulk_modulus_in_GPa": 172, "shear_modulus_in_GPa": 71, "Young's_modulus_in_GPa": 187}, "structure": {"cell": {"a": 5.003, "c": 13.816}, "sites": [["Fe", "12c", 0, 0, 0.1439], ["O", "18e", 0.3098, 0, 0.25]], "relaxed_in": "revPBE+D3", "starting_structure": "a measured one from the Crystallography Open Database"}, "notes_on_the_results": {"notes": ["Elastic constants in GPa (atoms relaxed under strains of about 1%, x along a and y in the plane of a and b): C₁₁ = 285, C₁₂ = 135, C₁₃ = 113, C₃₃ = 261, C₄₄ = 64.9, C₁₄ = 12.6.", "A polycrystal, by Hill's mean: bulk modulus 172 GPa, shear modulus 70.9 GPa, Young's modulus 187 GPa, Poisson's ratio 0.32."]}, "run_times": {"this_calculation": ["Our DFT code, revPBE+D3 relaxation in a fixed cell for the elastic constants, 5 runs (10 atoms, 8×8×8 k-mesh, spin-polarised): from 10 s (2 steps) to 64 s (4 steps) on 16 vCPUs, summing to 3.0 min."]}}